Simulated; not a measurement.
{"formula": "Au4GeBi", "space_group": "F-43m", "property": "Bader charges", "method": {"name": "r²SCAN, with Bader's analysis of the density", "program": "our DFT code", "known_error": "In our tests on over 100 crystals, our DFT code's and VASP's mean charges of an element differed by 0.01 e in the median, and by about 0.3 e at most, in perchlorates, where our DFT code's match a calculation with all the electrons."}, "notes": ["A Bader charge is not an oxidation state: in a salt it's usually smaller, and in an alloy it also counts how the atoms share the space.", "Our own script averages the atoms' charges, and gives any maximum of the density on a bond between two like atoms of a non-metal or metalloid to those atoms.", "Electrons between the atoms, as in an electride, count as an atom's unless the density has a maximum there.", "The values leave out spin–orbit coupling."], "structure": {"cell": {"a": 7.905}, "sites": [["Au", "16e", 0.6252, 0.6252, 0.6252], ["Ge", "4a", 0, 0, 0], ["Bi", "4c", 0.25, 0.25, 0.25]], "relaxed_in": "r²SCAN", "starting_structure": "a calculated one from the Alexandria database"}, "values": {"mean_charges_e": {"Au": -0.23, "Ge": 0.31, "Bi": 0.63}, "mean_basin_volumes_Å3": {"Au": 19.8, "Ge": 20.4, "Bi": 23.9}}, "ground_state": {"method": "r²SCAN", "program": "our DFT code", "energy_above_hull_meV_per_atom": 171, "magnetic_order": "none"}, "run_times": {"this_property": ["Our DFT code, r²SCAN single point with Bader charges (6 atoms, 9×9×9 k-mesh): 27 s on 4 vCPUs (Intel Xeon)."]}}